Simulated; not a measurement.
{"formula": "UZr4N5", "space_group": "I4/m", "property": "plasma frequency and Fermi velocity", "method": {"name": "r²SCAN", "program": "The DFT code and BoltzTraP2 26.3.1", "known_error": "In our tests on 28 metals, its plasma frequencies missed the measured ones by 13% in the median and were mostly too high, most of all in the magnets Fe and FeSn, at 1.7 and 2.6 times the measured."}, "notes": ["BoltzTraP2 interpolated the bands from 2296 irreducible k-points. The sums over the Fermi surface are at 300 K, without spin–orbit coupling. The plasma frequency is Drude's, unscreened. All electrons are taken to have one mean free path λ, which isn't calculated. Correlations that make electrons heavier are left out.", "In reality an actinide's 5f bands are much changed by spin–orbit coupling and by correlation, which are left out, so these figures are only a rough guide wherever those bands reach the Fermi level.", "These are the figures of the magnetic order that is given, and can change much with that order.", "The remaining notes are on the crystal's structure and ground state.", "A partly filled 5f shell has several states in r²SCAN, and a calculation can end in one that is up to 0.1 eV per atom above the lowest, with another gap and another ranking of the magnetic orders. In our tests, r²SCAN's volumes for metals with moments on uranium ran from 4% too small to 7% too large. In our tests against measurement, r²SCAN bound U₂N₃ too strongly, by 0.12 to 0.15 eV per atom, though it had UN's formation energy right.", "Spin–orbit coupling, which is left out, splits the 5f bands of uranium, and DFT can miss strong correlation in them, so the real states at the Fermi level may be quite different."], "caution": "The crystal's structure or ground state is in some doubt; see the notes after the results.", "values": {"plasma_frequency_eV": 3.3, "rms_fermi_velocity_1e5_m_per_s": 3.62, "resistivity_times_mean_free_path_1e-16_ohm_m2": 18.2, "lowest_plasma_frequency_eV": 2.88, "highest_plasma_frequency_eV": 4.01, "resistivity_times_mean_free_path_along_best_axis_1e-16_ohm_m2": 12.5, "resistivity_times_mean_free_path_along_worst_axis_1e-16_ohm_m2": 23.5}, "structure": {"cell": {"a": 7.32, "c": 4.668}, "sites": [["U", "2a", 0, 0, 0], ["Zr", "8h", 0.1986, 0.4064, 0], ["N", "2b", 0, 0, 0.5], ["N", "8h", 0.1004, 0.7021, 0]], "relaxed_in": "r²SCAN", "starting_structure": "a calculated one from the Alexandria database"}, "ground_state": {"method": "r²SCAN", "program": "dft", "energy_above_hull_meV_per_atom": 27, "magnetic_order": "antiferromagnetic", "kind_of_order_is_decided_in_this_method": false}, "notes_on_the_results": {"notes": ["The plasma frequency is 2.88 eV in the ab plane and 4.01 along c, with a root mean square of 3.30. On their own k-mesh, these sums have 0.40 states per eV and atom at the Fermi level.", "The resistivity times λ is 23.5 × 10⁻¹⁶ Ω m² in the ab plane and 12.5 along c, with a harmonic mean of 18.2.", "The remaining notes are on the crystal's structure and ground state.", "The ground state's moments on uranium are the spins alone, without the orbital moments that spin–orbit coupling brings. The real moments on uranium, and their order, may be quite different, and in many such metals they vanish.", "The magnetic order is undecided, since the lowest states are too close to rank with confidence. DFT often gives a metal weak moments that the real one lacks, so this one's may not be real."]}, "run_times": {"this_property": ["r²SCAN single point with band energies, 14 runs (20 atoms, 384 k-points, spin-polarised): from 33 s (bands at 460 k-points) to 99 s (bands at 320 k-points) on 16 vCPUs, summing to 15 min.", "BoltzTraP2, band interpolation and Boltzmann transport, 5 runs (20 atoms): from 5 s (20 bands, 49 irreducible k-points) to 46 s (22 bands, 2,296 irreducible k-points) on 4 vCPUs (AMD EPYC), summing to 80 s.", "Together these used 4.2 vCPU-hours."]}}